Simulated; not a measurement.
{"formula": "Cs3Tl2Te4", "space_group": "C2/c", "property": "relaxed structure and formation energy", "method": {"name": "r²SCAN+rVV10", "program": "dft"}, "notes": ["A learned potential took the relaxation's first steps, and DFT finished it. No distortion of lower symmetry was looked for, except any that an order of spins or orbitals brings, so the crystal may be unstable against one.", "The values with spin–orbit coupling rest on a further run, with no atom moved. All the others leave it out.", "The hull is built from a list of measured and predicted phases of these elements, in the same method. Most of those were relaxed by a learned potential and then loosely by DFT, which in a few left the potential's cell as it was.", "Without spin–orbit coupling, which lowers free atoms of Tl, Pb, Bi and Po, the cohesive energy is too high.", "The states at the Fermi level are averaged over about 0.1 eV.", "A label such as Cs1 counts that element's sites, in the structure's order.", "The formation energy is relative to bcc Cs, hcp Tl and trigonal Te.", "Our list of phases has no other structure of this formula, so none was compared."], "structure": {"cell": {"a": 14.983, "b": 12.449, "c": 9.291, "beta": 99.89}, "sites": [["Cs", "4e", 0, 0.1236, 0.25], ["Cs", "8f", 0.1454, 0.3779, 0.6209], ["Tl", "8f", 0.1929, 0.1189, 0.9286], ["Te", "8f", 0.1116, 0.3184, 0.0124], ["Te", "8f", 0.1656, 0.0646, 0.6106]], "relaxed_in": "r²SCAN+rVV10", "before_relaxation": {"source": "a calculated one from the Alexandria database", "space_group": "C2/c", "cell": {"a": 15.77, "b": 12.746, "c": 9.23, "beta": 97.18}, "sites": [["Cs", "4e", 0, 0.1124, 0.25], ["Cs", "8f", 0.1359, 0.3748, 0.6048], ["Tl", "8f", 0.2009, 0.1196, 0.9268], ["Te", "8f", 0.1142, 0.3155, 0.0118], ["Te", "8f", 0.1686, 0.0659, 0.6058]]}}, "values": {"formation_energy_eV_per_atom": -0.788, "energy_above_hull_meV_per_atom": 62, "cohesive_energy_eV_per_atom": 2.68, "band_gap_eV": 0.0, "states_at_fermi_level_per_eV_per_atom": 0.32, "unenhanced_sommerfeld_coefficient_mJ_per_K2_per_mol_of_atoms": 0.76, "density_g_per_cm3": 5.13, "volume_Å3_per_atom": 47.42, "magnetic_order": "none", "formation_energy_with_spin_orbit_eV_per_atom": -0.787, "band_gap_with_spin_orbit_eV": 0.0, "states_at_fermi_level_with_spin_orbit_per_eV_per_atom": 0.33, "dimensions_of_bonding": 3, "is_polar": false, "nearest_neighbours_Å": {"Tl–Te": 2.91, "Cs–Te": 3.8}, "neighbours": {"Cs1": "6 Te (2 at 3.80, 2 at 3.85 and 2 at 3.88 Å)", "Cs2": "6 Te at 3.83 to 4.15 Å and 1 Tl at 3.93 Å [distorted CsTe₆ trigonal prism]", "Tl": "4 Te (1 at 2.91, 1 at 2.93 and 2 at 2.99 Å) [TlTe₄ tetrahedron, angles 100 to 117°]", "Te1": "2 Tl at 2.93 and 2.99 Å (80° apart) and 4 Cs at 3.83 to 3.92 Å", "Te2": "2 Tl at 2.91 and 2.99 Å (138° apart) and 5 Cs at 3.80 to 4.15 Å"}, "shortest_distances_of_other_pairs_Å": {"Tl–Tl": 3.82}, "lowest_mixture_of_other_formulas": [{"formula": "Cs2Te2", "space_group": "Pbam", "share_of_atoms": 0.667, "formation_energy_eV_per_atom": -1.103, "structure_is_from": "the Materials Project"}, {"formula": "Tl2Te", "space_group": "C2/c", "share_of_atoms": 0.333, "formation_energy_eV_per_atom": -0.342, "structure_is_from": "the Materials Project"}], "energy_above_that_mixture_meV_per_atom": 62}, "notes_on_the_results": {"notes": ["Through its 4 Te, Tl shares an edge with 1 Tl, and corners with 2 Tl (Tl–Te–Tl 138°). That count leaves out Cs.", "No moments survive from a start with parallel spins."], "on_the_method": {"known_error": "On compounds with a large volume per atom in our tests, it missed measured formation enthalpies by 0.06 eV per atom and volumes by 1.7% on average. Its competing phases and elements may have used any of our builds. Put on one zero, their energies agreed within 0.13 meV per atom in nine of ten, but about one magnetic run in fifty ended in another state."}}, "run_times": {"relaxation_and_ground_state": ["The learned potential PET-MAD, first guess at the structure, which DFT may not use (18 atoms): 8 s on 4 vCPUs (AMD EPYC).", "r²SCAN+rVV10 single point, 3 runs (18 atoms): from 17 s (48 k-points, light settings) to 28 s (48 k-points, spin-polarised, light settings) on 16 vCPUs (Intel Xeon), summing to 64 s.", "r²SCAN+rVV10 relaxation, 2 runs (18 atoms): 65 s (48 k-points, 8 steps) and 1.9 min (120 k-points, 4 steps) on 16 vCPUs (Intel Xeon).", "r²SCAN+rVV10 single point with band energies (18 atoms, 60 k-points, bands at 102 k-points): 71 s on 16 vCPUs (Intel Xeon).", "r²SCAN+rVV10 single point with density of states (18 atoms, 30 k-points, 240-point k-mesh for the density of states): 45 s on 16 vCPUs (Intel Xeon).", "r²SCAN+rVV10+SOC single point with density of states (18 atoms, 30 k-points, 240-point k-mesh for the density of states): 76 s on 16 vCPUs (Intel Xeon).", "Together these used 2.0 vCPU-hours."]}}